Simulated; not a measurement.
{"formula": "TlAg6F12", "space_group": "R-3", "property": "band gap", "method": {"name": "HSE06, without phonons or spin–orbit coupling, but for the values that name the coupling", "program": "dft", "known_error": "We have no test on such magnets, and in our tests on 44 magnetic insulators of 3d metals HSE06 missed the measured gap by 0.7 eV on average."}, "notes": ["That is with the moments along c, and is only an estimate, since a magnet's band edges may be other states in the two methods.", "Coordinates of k are in the reciprocal axes of the conventional cell.", "The remaining notes are on the crystal's structure and ground state.", "r²SCAN can choose the wrong magnetic order, or give one to a crystal that really has none."], "values": {"band_gap_eV": 0.34, "gap_type": "direct", "valence_top_at": "zone-boundary point k = (0.5, 0, 0.5)", "conduction_bottom_at": "zone-boundary point k = (0.5, 0, 0.5)", "least_direct_gap_eV": 0.34, "band_gap_with_spin_orbit_eV": 0.33, "sizes_of_the_largest_moments_within_atomic_spheres_μB": {"Ag": 0.33, "F": 0.13}}, "structure": {"cell": {"a": 10.231, "c": 9.505}, "sites": [["Tl", "3a", 0, 0, 0], ["Ag", "18f", 0.0386, 0.2523, 0.6481], ["F", "18f", 0.012, 0.2254, 0.3954], ["F", "18f", 0.0353, 0.1941, 0.8783]], "relaxed_in": "r²SCAN", "starting_structure": "a calculated one from the Alexandria database"}, "ground_state": {"method": "r²SCAN", "program": "dft", "energy_above_hull_meV_per_atom": 18, "band_gap_eV": 0.11, "band_gap_with_spin_orbit_eV": 0.11, "magnetic_order": "ferromagnetic"}, "notes_on_the_results": {"notes": ["Both edges belong to the minority spin.", "The gap with spin–orbit coupling is HSE06's, less the 0.01 eV that the coupling takes from the gap in r²SCAN on this structure.", "The coupling changes the ground state's gap by at most a third, and on average narrows its direct gaps by under a third of the least one, so the bands are taken not to be inverted by it."]}, "run_times": {"this_property": ["HSE06 single point with band energies, 2 runs (19 atoms, 3×3×3 k-mesh, spin-polarised): 46 s (bands at 4 k-points) and 47 s (bands at 9 k-points) on 16 vCPUs (AMD EPYC).", "PBEsol+U single point, 2 runs (19 atoms, 3×3×3 k-mesh, spin-polarised): 6 s each on 4 vCPUs.", "PBEsol+U search for the lowest filling of the orbitals (19 atoms, 3×3×3 k-mesh, spin-polarised, light settings): 32 s on 4 vCPUs (Intel Xeon 6975P-C).", "HSE06 single point with band energies (19 atoms, 3×3×3 k-mesh, bands at 4 k-points, spin-polarised): 81 s on 16 vCPUs (AMD EPYC 9R45).", "Together these used 49 vCPU-minutes."]}}